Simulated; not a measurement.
{"material": "amorphous Ga₀.₈Zn₀.₂O₁.₄ on InP", "family": "amorphous insulators on silicon, germanium and other cubic channels", "design": {"channel": "InP", "host": "Ga", "guest": "Zn", "share": 0.2, "nitrogen": 0}, "what": "one cell of amorphous Ga₀.₈Zn₀.₂O₁.₄", "formula": "Ga44Zn11O77", "method": "Quenched from the melt with the learned potential PET-MAD, which also gave the vibrations, and relaxed with its cell in r²SCAN (our DFT code). The gap with vibrations is from one snapshot, so its difference from the gap at rest is noisy. A gap is at Γ. It passes over one filled level for every 20 anions, and up to as many empty ones that are spread over fewer than ten atoms. The optical permittivity is from r²SCAN in VASP.", "check_against_measurements": {"summary": "This method failed its check, against internal photoemission from one group on 12 channels and photoemission from seven groups on silicon. Between channels, a change in the insulator's conduction edge over the channel's valence edge was 0.68 eV off (root mean square), where 0.5 was allowed and predicting no change gives 0.70. A change of insulator was 0.69 eV off for electrons, against 0.64, and 0.87 for holes, against 0.92. Without silica, both were about twice as far off as predicting no change. Against internal photoemission, the conduction edges of insulators other than silica lay 0.5 eV too low on silicon, on average, and 0.5 eV too high on germanium. Barriers for holes were 0.7 eV too high on average, and Al₂O₃'s and HfO₂'s on silicon 0.9 to 2.3 eV too high. Nine of the alloy channels weren't compared, SiGe among them. The channel's gap, which the barrier for electrons subtracts, is unchecked, as are the density, the permittivity and the bonds.", "properties": {}}, "caveats": ["By our own rule, a cell is partly crystallised if its cations' strongest Bragg peak is over half a perfect crystal's. Glassy ones have 0.15 to 0.4 of it, and some lie between.", "The hybrid's gaps of these glasses can miss those of real films by about 2 eV either way. Silica's is 9.9 eV against a measured 8.9 (Afanas'ev and Stesmans, 2000)."], "quench_ps": 15.3, "partly_crystallised": false, "density_g_cm3": 4.987, "optical_permittivity_zz": 3.429, "gap_ev": {"r2scan": 2.34, "hse06": 3.545, "dielectric_dependent_pbe0": 4.698, "dielectric_dependent_pbe0_with_vibrations": 4.491}, "cations": {"Ga": {"anions_around": 4.341, "median_bond_angstrom": 1.874}, "Zn": {"anions_around": 4.091, "median_bond_angstrom": 1.995}}, "largest_force_left_ev_angstrom": 0.034, "structure_from_learned_potential": {"lattice_angstrom": [[11.895, 0.0, 0.0], [0.0, 11.895, 0.0], [0.0, 0.0, 11.895]], "sites_fractional": [["Ga", 0.7172, 0.5581, 0.2504], ["O", 0.6165, 0.3688, 0.7653], ["Ga", 0.7241, 0.0106, 0.1068], ["O", 0.9678, 0.6353, 0.709], ["O", 0.0665, 0.0409, 0.6086], ["O", 0.2891, 0.835, 0.065], ["Ga", 0.4049, 0.7507, 0.0111], ["O", 0.5725, 0.8548, 0.4253], ["O", 0.8837, 0.1747, 0.5823], ["Ga", 0.0527, 0.7608, 0.7786], ["Zn", 0.3379, 0.1737, 0.2652], ["O", 0.1936, 0.0453, 0.9686], ["Ga", 0.1228, 0.4031, 0.495], ["Ga", 0.1928, 0.9409, 0.659], ["Ga", 0.9021, 0.2244, 0.8863], ["Ga", 0.8658, 0.3245, 0.6151], ["Ga", 0.3433, 0.2949, 0.9871], ["O", 0.719, 0.3316, 0.5567], ["O", 0.4903, 0.9277, 0.6303], ["Zn", 0.0832, 0.6678, 0.0262], ["O", 0.77, 0.1415, 0.174], ["Ga", 0.1191, 0.3579, 0.9222], ["Ga", 0.5385, 0.1738, 0.1366], ["Ga", 0.5088, 0.4747, 0.8199], ["Ga", 0.7505, 0.628, 0.9659], ["O", 0.0722, 0.8277, 0.6387], ["O", 0.0683, 0.8303, 0.0491], ["Ga", 0.6, 0.7913, 0.1278], ["O", 0.4513, 0.734, 0.175], ["O", 0.2523, 0.2511, 0.8721], ["O", 0.3977, 0.6913, 0.5405], ["Ga", 0.9165, 0.8262, 0.0709], ["O", 0.6755, 0.7537, 0.6035], ["O", 0.736, 0.7341, 0.8462], ["O", 0.8229, 0.5337, 0.851], ["O", 0.1003, 0.4239, 0.7821], ["O", 0.7814, 0.5569, 0.6025], ["O", 0.9653, 0.4288, 0.5458], ["O", 0.9827, 0.6742, 0.4576], ["Ga", 0.3273, 0.2301, 0.5069], ["Ga", 0.2374, 0.961, 0.4058], ["Ga", 0.9352, 0.5817, 0.5716], ["Zn", 0.5277, 0.9602, 0.3116], ["O", 0.6358, 0.5017, 0.9469], ["O", 0.8532, 0.8458, 0.4425], ["O", 0.2795, 0.8894, 0.5401], ["Ga", 0.5426, 0.9863, 0.9215], ["Ga", 0.9906, 0.5339, 0.833], ["O", 0.1882, 0.5419, 0.5441], ["O", 0.1828, 0.8662, 0.8121], ["O", 0.4311, 0.0661, 0.8576], ["O", 0.0851, 0.9036, 0.4136], ["O", 0.049, 0.2678, 0.4266], ["O", 0.6562, 0.9527, 0.8273], ["O", 0.0363, 0.2284, 0.9644], ["Ga", 0.0098, 0.1305, 0.4958], ["Ga", 0.7084, 0.7903, 0.4566], ["O", 0.893, 0.6778, 0.0263], ["O", 0.2078, 0.7109, 0.3313], ["O", 0.8627, 0.3273, 0.7692], ["O", 0.928, 0.8451, 0.2265], ["Zn", 0.1312, 0.2962, 0.2836], ["O", 0.3957, 0.212, 0.0994], ["Zn", 0.238, 0.4392, 0.6946], ["O", 0.4943, 0.1068, 0.267], ["Ga", 0.4336, 0.8468, 0.5119], ["Ga", 0.7869, 0.0943, 0.6847], ["Zn", 0.4607, 0.4237, 0.3916], ["O", 0.0983, 0.6474, 0.8721], ["Ga", 0.7428, 0.3993, 0.8566], ["Zn", 0.4484, 0.0727, 0.682], ["O", 0.2319, 0.4001, 0.0229], ["O", 0.1043, 0.4497, 0.3361], ["Ga", 0.4726, 0.5806, 0.6193], ["O", 0.2208, 0.3177, 0.5794], ["O", 0.5703, 0.5999, 0.7391], ["O", 0.9741, 0.6107, 0.2379], ["O", 0.4591, 0.3823, 0.9369], ["O", 0.3637, 0.3027, 0.3727], ["O", 0.6155, 0.3123, 0.1346], ["O", 0.9118, 0.3014, 0.2176], ["O", 0.4524, 0.2216, 0.6025], ["Zn", 0.9299, 0.5259, 0.1011], ["O", 0.1927, 0.607, 0.1285], ["Ga", 0.7171, 0.6512, 0.7143], ["Ga", 0.1788, 0.8915, 0.9645], ["Ga", 0.5959, 0.2737, 0.6416], ["Ga", 0.5495, 0.4307, 0.0574], ["O", 0.9585, 0.0702, 0.3588], ["O", 0.8754, 0.0932, 0.8173], ["O", 0.4258, 0.495, 0.1274], ["O", 0.5263, 0.8434, 0.9942], ["O", 0.5458, 0.4837, 0.5194], ["Ga", 0.4523, 0.595, 0.2438], ["Ga", 0.911, 0.1481, 0.2372], ["O", 0.275, 0.0658, 0.7004], ["Ga", 0.8986, 0.7249, 0.3256], ["O", 0.7897, 0.2945, 0.97], ["O", 0.6507, 0.912, 0.2032], ["Ga", 0.6983, 0.4742, 0.4976], ["O", 0.3708, 0.6244, 0.9396], ["O", 0.7461, 0.6906, 0.3329], ["O", 0.1923, 0.9518, 0.2423], ["Ga", 0.1255, 0.5916, 0.2693], ["Ga", 0.7754, 0.3116, 0.1263], ["O", 0.782, 0.4714, 0.1366], ["O", 0.809, 0.941, 0.6725], ["Ga", 0.2763, 0.6334, 0.4564], ["O", 0.7865, 0.4712, 0.3717], ["O", 0.6749, 0.6622, 0.1063], ["Ga", 0.2823, 0.8228, 0.2278], ["O", 0.1875, 0.202, 0.1786], ["O", 0.575, 0.5175, 0.2908], ["O", 0.6426, 0.1332, 0.6776], ["Zn", 0.9293, 0.4, 0.3519], ["O", 0.9962, 0.0544, 0.1424], ["Ga", 0.9928, 0.829, 0.5094], ["Zn", 0.9709, 0.982, 0.7258], ["O", 0.3722, 0.8831, 0.3467], ["Zn", 0.6406, 0.9022, 0.6693], ["O", 0.3556, 0.5489, 0.3524], ["Ga", 0.2787, 0.1021, 0.8473], ["O", 0.9493, 0.8647, 0.8401], ["O", 0.0073, 0.4621, 0.9776], ["Ga", 0.0363, 0.9519, 0.2702], ["Ga", 0.794, 0.8843, 0.8491], ["O", 0.8024, 0.9136, 0.0144], ["O", 0.2662, 0.1125, 0.4189], ["O", 0.6043, 0.0767, 0.0328], ["Ga", 0.1093, 0.1307, 0.0684], ["O", 0.3898, 0.4866, 0.7141], ["Ga", 0.2997, 0.5344, 0.0413]]}, "structure_after_r2scan": {"lattice_angstrom": [[11.767, -0.185, 0.075], [-0.185, 12.176, 0.245], [0.075, 0.245, 11.674]], "sites_fractional": [["Ga", 0.7188, 0.5563, 0.247], ["O", 0.6142, 0.3648, 0.7702], ["Ga", 0.7264, 0.0062, 0.1056], ["O", 0.9689, 0.6412, 0.7046], ["O", 0.0697, 0.0524, 0.6137], ["O", 0.2923, 0.8384, 0.0651], ["Ga", 0.4026, 0.7489, 0.0141], ["O", 0.5701, 0.8431, 0.4226], ["O", 0.8777, 0.1748, 0.5826], ["Ga", 0.0507, 0.7692, 0.7812], ["Zn", 0.3398, 0.1622, 0.2635], ["O", 0.195, 0.0556, 0.9655], ["Ga", 0.1211, 0.4017, 0.4984], ["Ga", 0.1937, 0.9536, 0.6582], ["Ga", 0.8972, 0.2236, 0.8871], ["Ga", 0.8637, 0.3203, 0.6133], ["Ga", 0.3373, 0.2927, 0.9907], ["O", 0.7175, 0.3345, 0.5557], ["O", 0.4952, 0.9311, 0.6204], ["Zn", 0.0978, 0.6803, 0.0269], ["O", 0.7672, 0.1326, 0.1734], ["Ga", 0.108, 0.3664, 0.9283], ["Ga", 0.5444, 0.1685, 0.1328], ["Ga", 0.5105, 0.4698, 0.8206], ["Ga", 0.748, 0.6233, 0.9684], ["O", 0.0645, 0.8417, 0.6415], ["O", 0.0716, 0.8338, 0.0462], ["Ga", 0.6015, 0.7877, 0.1287], ["O", 0.4501, 0.7282, 0.178], ["O", 0.2595, 0.2565, 0.8639], ["O", 0.3967, 0.6911, 0.5445], ["Ga", 0.9172, 0.8246, 0.0638], ["O", 0.6794, 0.7492, 0.6065], ["O", 0.7323, 0.7304, 0.8468], ["O", 0.8194, 0.5371, 0.842], ["O", 0.0984, 0.4323, 0.784], ["O", 0.7839, 0.5589, 0.5949], ["O", 0.9655, 0.428, 0.5458], ["O", 0.9891, 0.677, 0.4558], ["Ga", 0.3159, 0.221, 0.5156], ["Ga", 0.2362, 0.9599, 0.4053], ["Ga", 0.9415, 0.5778, 0.5698], ["Zn", 0.5323, 0.9577, 0.3116], ["O", 0.6365, 0.4983, 0.9514], ["O", 0.8523, 0.8384, 0.4402], ["O", 0.2775, 0.8898, 0.545], ["Ga", 0.5414, 0.9841, 0.9207], ["Ga", 0.9924, 0.5414, 0.8315], ["O", 0.183, 0.5385, 0.5483], ["O", 0.1839, 0.8799, 0.8115], ["O", 0.4294, 0.0571, 0.8516], ["O", 0.0828, 0.9055, 0.4134], ["O", 0.0524, 0.2695, 0.4262], ["O", 0.6531, 0.9488, 0.8227], ["O", 0.0337, 0.232, 0.965], ["Ga", 0.0063, 0.1333, 0.4961], ["Ga", 0.7058, 0.7818, 0.4533], ["O", 0.8913, 0.6795, 0.0233], ["O", 0.2125, 0.7098, 0.3311], ["O", 0.8619, 0.3283, 0.7691], ["O", 0.9294, 0.8445, 0.2224], ["Zn", 0.1734, 0.3049, 0.2981], ["O", 0.3988, 0.2032, 0.0956], ["Zn", 0.2392, 0.4345, 0.6978], ["O", 0.4976, 0.1027, 0.2694], ["Ga", 0.4301, 0.8453, 0.5122], ["Ga", 0.7777, 0.0909, 0.6908], ["Zn", 0.4504, 0.4162, 0.398], ["O", 0.0988, 0.6551, 0.8714], ["Ga", 0.7437, 0.3998, 0.857], ["Zn", 0.4623, 0.0716, 0.6752], ["O", 0.2274, 0.3964, 0.0246], ["O", 0.1083, 0.4511, 0.335], ["Ga", 0.4773, 0.5794, 0.6164], ["O", 0.2195, 0.3175, 0.584], ["O", 0.5758, 0.5922, 0.7373], ["O", 0.9777, 0.616, 0.2377], ["O", 0.4526, 0.3887, 0.9457], ["O", 0.3406, 0.303, 0.369], ["O", 0.615, 0.3089, 0.1374], ["O", 0.9025, 0.2986, 0.2198], ["O", 0.4553, 0.2246, 0.5906], ["Zn", 0.9356, 0.5361, 0.1027], ["O", 0.1956, 0.6029, 0.1274], ["Ga", 0.7269, 0.6436, 0.7163], ["Ga", 0.1853, 0.9056, 0.9656], ["Ga", 0.5934, 0.2769, 0.6439], ["Ga", 0.546, 0.4293, 0.068], ["O", 0.9575, 0.0711, 0.3609], ["O", 0.8714, 0.0947, 0.8214], ["O", 0.419, 0.491, 0.1335], ["O", 0.5269, 0.8418, 0.9946], ["O", 0.5463, 0.4847, 0.5156], ["Ga", 0.4528, 0.5893, 0.2458], ["Ga", 0.9079, 0.1483, 0.2363], ["O", 0.2831, 0.0802, 0.6857], ["Ga", 0.9001, 0.7239, 0.3246], ["O", 0.7887, 0.2954, 0.9719], ["O", 0.6503, 0.9052, 0.2043], ["Ga", 0.7013, 0.4754, 0.493], ["O", 0.3671, 0.629, 0.9397], ["O", 0.7454, 0.6831, 0.3344], ["O", 0.1933, 0.954, 0.2373], ["Ga", 0.1278, 0.5931, 0.2717], ["Ga", 0.7751, 0.3199, 0.1274], ["O", 0.7832, 0.4758, 0.1304], ["O", 0.8084, 0.945, 0.6721], ["Ga", 0.2767, 0.6312, 0.4605], ["O", 0.7933, 0.4695, 0.3659], ["O", 0.6712, 0.66, 0.1087], ["Ga", 0.2811, 0.8276, 0.2292], ["O", 0.1885, 0.2058, 0.1814], ["O", 0.5741, 0.5051, 0.2834], ["O", 0.6358, 0.1386, 0.6862], ["Zn", 0.9353, 0.3941, 0.3472], ["O", 0.9947, 0.058, 0.1415], ["Ga", 0.9897, 0.8246, 0.5108], ["Zn", 0.9685, 0.9872, 0.7297], ["O", 0.371, 0.8859, 0.3468], ["Zn", 0.64, 0.8893, 0.6666], ["O", 0.3563, 0.5461, 0.3622], ["Ga", 0.2851, 0.1137, 0.8371], ["O", 0.9452, 0.8643, 0.8447], ["O", 0.9999, 0.4658, 0.9783], ["Ga", 0.0332, 0.9557, 0.2684], ["Ga", 0.7873, 0.8775, 0.8493], ["O", 0.7978, 0.908, 0.014], ["O", 0.2664, 0.1076, 0.4207], ["O", 0.6052, 0.0718, 0.0302], ["Ga", 0.113, 0.1367, 0.0691], ["O", 0.3916, 0.4827, 0.7134], ["Ga", 0.299, 0.529, 0.04]]}, "run_times": ["r²SCAN and HSE06 on the channel's crystal in our DFT code (8 atoms): 28 s on 16 vCPUs (AMD EPYC).", "melt, quench and vibrations of the glass with PET-MAD, 6 runs (132 atoms): 1,485 to 2,927 s each on 4 vCPUs (AMD EPYC, Intel Xeon).", "r²SCAN relaxation of the glass in our DFT code, 6 runs (132 atoms): 307 to 552 s each on 16 vCPUs (Intel Xeon).", "levels of the glass in our DFT code, once with HSE06 and twice with dielectric-dependent PBE0, 6 runs (132 atoms): 483 to 1,425 s each on 16 vCPUs (AMD EPYC, Intel Xeon).", "melt and quench of the insulator on the channel with PET-MAD, 10 runs (280 atoms): 836 to 1,885 s each on 16 vCPUs (AMD EPYC, Intel Xeon).", "r²SCAN relaxation of the stack in our DFT code, 10 runs (280 atoms): 402 to 756 s each on 16 vCPUs (Intel Xeon)."]}